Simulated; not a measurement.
{"formula": "Rb2CuClF3", "space_group": "Aea2", "property": "Bader charges", "method": {"name": "r²SCAN+U (U = 3 eV on Cu), with Bader's analysis of the density", "program": "our DFT code", "known_error": "In our tests on over 100 crystals, our DFT code's and VASP's mean charges of an element differed by 0.01 e in the median, and by about 0.3 e at most, in perchlorates, where our DFT code's match a calculation with all the electrons."}, "notes": ["A Bader charge is not an oxidation state: in a salt it's usually smaller, and in an alloy it also counts how the atoms share the space.", "Our own script averages the atoms' charges, and gives any maximum of the density on a bond between two like atoms of a non-metal or metalloid to those atoms.", "The remaining notes are on the crystal's structure and ground state.", "In our tests on five chlorides and bromides, the gap in r²SCAN with a U was up to 1.5 eV too narrow. We have tested no fluoride, whose gap may be several eV too narrow.", "r²SCAN+U can choose the wrong magnetic order, or give one to a crystal that really has none."], "caution": "The crystal's structure or ground state is in some doubt; see the notes after the results.", "structure": {"cell": {"a": 6.267, "b": 6.267, "c": 14.718}, "sites": [["Rb", "4a", 0, 0, 0], ["Rb", "4a", 0, 0, 0.2522], ["Cu", "4a", 0, 0, 0.622], ["Cl", "4a", 0, 0, 0.7816], ["F", "4a", 0, 0, 0.493], ["F", "8b", 0.215, 0.215, 0.6234]], "relaxed_in": "r²SCAN+U (U = 3 eV on Cu)", "starting_structure": "a calculated one, made by putting other elements into a structure from the Materials Project or the Crystallography Open Database and relaxing it with the learned potential PET-OMat"}, "values": {"mean_charges_e": {"Rb": 0.89, "Cu": 1.31, "Cl": -0.73, "F": -0.79}, "mean_basin_volumes_Å3": {"Rb": 25.8, "Cu": 9.9, "Cl": 31.2, "F": 15.7}}, "ground_state": {"method": "r²SCAN+U", "program": "our DFT code", "energy_above_hull_meV_per_atom": 38, "magnetic_order": "ferromagnetic", "kind_of_order_is_decided_in_this_method": false}, "notes_on_the_results": {"notes": ["The basins leave out 3% of the cell, where the density is under 0.001 electrons per bohr³.", "The remaining notes are on the crystal's structure and ground state.", "The magnetic order is undecided, since the lowest states are too close to rank with confidence."]}, "run_times": {"this_property": ["Our DFT code, r²SCAN+U single point with Bader charges (14 atoms, 144 k-points, spin-polarised): 46 s on 16 vCPUs (Intel Xeon)."]}}